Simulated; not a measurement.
{"formula": "AgGa(IO3)4", "space_group": "P-1", "property": "effective masses", "method": {"name": "r²SCAN+rVV10 without spin–orbit coupling or phonons, as the bare bands' conductivity masses, averaged over each edge's carriers at 300 K", "program": "The DFT code and BoltzTraP2 26.3.1", "known_error": "We have no test on bands as narrow as its holes', whose masses depend strongly on the functional, and whose real carriers often hop as small polarons, while in our tests the electrons' masses of 12 semiconductors were 8% off HSE06's."}, "notes": ["A carrier's mass is the harmonic mean over directions.", "The distance to the next band is the least at one k-point, among the states within 0.1 eV of the edge.", "Spin–orbit coupling on its heavy atoms can change the masses markedly.", "Values are capped at 50 mₑ. A heavier mass is only rough, and the interpolation's noise can make it far too light.", "Coordinates of k are in the reciprocal axes of the conventional cell.", "The remaining notes are on the crystal's structure and ground state.", "r²SCAN+rVV10 puts Cu's and Ag's filled d levels too high, so such a compound's gap is typically 0.8 to 1.5 eV too narrow, and can close.", "With spin–orbit coupling a gap in r²SCAN+rVV10 is usually too narrow, so it needn't be nearer the real one than the gap without."], "caution": "The crystal's structure or ground state is in some doubt; see the notes after the results.", "values": {"electron_mass_mₑ": 1.8, "electron_masses_by_direction_mₑ": {"at 17° from [111]": 1.4, "at 17° from the normal to the ac plane": 1.6, "at 10° from [10−1]": 2.8}, "electron_mass_within_layers_mₑ": 1.9, "electron_density_of_states_mass_mₑ": 2.6, "effective_density_of_conduction_states_at_300_K_per_cm3": 1.1e+20, "conduction_bottom_at": "near k = (0.45, 0.05, 0.5)", "distance_to_the_next_conduction_band_eV": 0.01, "hole_mass_mₑ": 8.7, "hole_masses_by_direction_mₑ": {"at 6° from c": 3.4, "at 11° from a": 32, "at 9° from the normal to the ac plane": "over 50"}, "hole_mass_within_layers_mₑ": 6.1, "hole_density_of_states_mass_mₑ": 8.6, "effective_density_of_valence_states_at_300_K_per_cm3": 6.3e+20, "valence_top_at": "near k = (0.45, 0.05, 0.5)", "distance_to_the_next_valence_band_eV": 0.03}, "structure": {"cell": {"a": 7.045, "b": 7.531, "c": 9.973, "alpha": 87.41, "beta": 78.02, "gamma": 79.03}, "sites": [["Ag", "2i", 0.1013, 0.3585, 0.0753], ["Ga", "2i", 0.4218, 0.4919, 0.7771], ["I", "2i", 0.1595, 0.1854, 0.7433], ["I", "2i", 0.2391, 0.7269, 0.4888], ["I", "2i", 0.2916, 0.2241, 0.3527], ["I", "2i", 0.3478, 0.8376, 0.0115], ["O", "2i", 0.0643, 0.2109, 0.2986], ["O", "2i", 0.0954, 0.783, 0.2708], ["O", "2i", 0.1182, 0.1079, 0.9217], ["O", "2i", 0.1633, 0.4208, 0.79], ["O", "2i", 0.1859, 0.3466, 0.5123], ["O", "2i", 0.218, 0.966, 0.5121], ["O", "2i", 0.2651, 0.6843, 0.9069], ["O", "2i", 0.3304, 0.4252, 0.2417], ["O", "2i", 0.3831, 0.6631, 0.6238], ["O", "2i", 0.4559, 0.3306, 0.9345], ["O", "2i", 0.4588, 0.7121, 0.3485], ["O", "2i", 0.4796, 0.0708, 0.1249]], "relaxed_in": "r²SCAN+rVV10", "starting_structure": "a measured one from the Crystallography Open Database"}, "ground_state": {"method": "r²SCAN+rVV10", "program": "dft", "energy_above_hull_meV_per_atom": 0, "magnetic_order": "none"}, "notes_on_the_results": {"notes": ["Holes, whose edge lies at a point near k = (0.45, 0.05, 0.5): 3.39 mₑ at 6° from c, 32.4 at 11° from a and 57 at 9° from the normal to the ac plane, with a harmonic mean of 8.73. Within the layers the mass runs from 3.39 mₑ at 6° from c to 32.8 at 6° from a, with a harmonic mean of 6.14. Their density-of-states mass, with all bands and valleys, is 8.57 mₑ. At the edge's own wavevector, the next band lies 0.09 eV lower. Among the states within 0.1 eV of the edge, that vertical distance falls to about 0.03 eV.", "The remaining notes are on the crystal's structure and ground state.", "The ground state's band edges weren't searched for again with spin–orbit coupling, so its gap with that may be too wide."]}, "run_times": {"this_property": ["r²SCAN+rVV10 single point with band energies, 6 runs (36 atoms, 24 k-points): from 12 s (bands at 1 k-point) to 1.9 min (bands at 320 k-points) on 16 vCPUs (AMD EPYC), summing to 5.7 min.", "BoltzTraP2, band interpolation and Boltzmann transport (36 atoms, 10 bands, 578 irreducible k-points): 12 s on 4 vCPUs (AMD EPYC).", "Together these used 92 vCPU-minutes."]}}